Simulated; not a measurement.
{"formula": "BaEr2ZnO5", "space_group": "Pnma", "property": "relaxed structure and ground state", "method": {"name": "PBE", "program": "our DFT code", "in_general": "The crystal is relaxed with density functional theory in our DFT code, a plane-wave PAW code, using PBE, a GGA functional, with spin. DFT starts from a learned potential's guess (PET-MAD or PET-OMat) where that lies near the starting structure, and from the starting structure too where the guess goes far. A few collinear magnetic orders are tried wherever a moment survives, and the relaxation keeps the starting symmetry unless such an order lowers it. All this is at 0 K, for perfectly ordered crystals, without zero-point energy, spin–orbit coupling, a Hubbard U or long-range dispersion forces.", "caveats": ["Holding 4f in the core can leave false steps in formation energy against La and Lu, which keep it in the valence. We haven't measured them in PBE. A frozen 4f shell overstates the lanthanides' contraction. In our r²SCAN tests against measured cells, insulators' volumes were typically 2% too large with Pr or Nd and 1 to 2% too small with Dy to Tm, against 0.5% too large with Y, La or Lu.", "Our PAW files hold the 4f electrons of Er in the core, as those of a trivalent ion, so its 4f moments and levels are left out unless a method treats that shell by name."]}, "notes": ["Er is calculated as trivalent, with its 4f electrons held in the core, so their moment and levels are left out. Its PAW file is pslibrary's, regenerated by Quantum ESPRESSO 7.5's atomic code with an added f projector that was set by agreement with VASP.", "Holding 4f in the core can leave false steps in formation energy against La and Lu, which keep it in the valence. We haven't measured them in PBE. A frozen 4f shell overstates the lanthanides' contraction. In our r²SCAN tests against measured cells, insulators' volumes were typically 2% too large with Pr or Nd and 1 to 2% too small with Dy to Tm, against 0.5% too large with Y, La or Lu."], "structure": {"cell": {"a": 12.321, "b": 5.707, "c": 7.081}, "sites": [["Ba", "4c", 0.1016, 0.25, 0.0777], ["Er", "4c", 0.2081, 0.25, 0.6189], ["Er", "4c", 0.4256, 0.25, 0.9002], ["Zn", "4c", 0.3502, 0.25, 0.3085], ["O", "4c", 0.3996, 0.25, 0.5766], ["O", "8d", 0.0662, 0.5005, 0.6622], ["O", "8d", 0.2244, -0.0003, 0.3592]], "relaxed_in": "PBE", "starting_structure": "a measured one from the Crystallography Open Database", "before_relaxation": {"space_group": "Pnma", "cell": {"a": 12.298, "b": 5.694, "c": 7.045}, "sites": [["Ba", "4c", 0.1011, 0.25, 0.0761], ["Er", "4c", 0.2076, 0.25, 0.6205], ["Er", "4c", 0.4256, 0.25, 0.9001], ["Zn", "4c", 0.3507, 0.25, 0.3073], ["O", "4c", 0.4003, 0.25, 0.5776], ["O", "8d", 0.0688, 0.505, 0.6744], ["O", "8d", 0.225, 0.003, 0.3607]]}}, "values": {"volume_Å3_per_atom": 13.83, "density_g_per_cm3": 8.23, "formation_energy_eV_per_atom": -2.889, "band_gap_eV": 3.09, "least_direct_gap_eV": 3.09, "magnetic_order_without_4f_moments": "none"}, "measured": ["Measured at an unlisted temperature: a = 12.298 Å, b = 5.694 Å and c = 7.045 Å (Kaduk et al., Journal of Research of the National Institute of Standards and Technology, 1999; COD 1521352). The relaxed volume is 0.9% larger. In the measured cell, the relaxed fractional coordinates put every atom within 0.10 Å of its measured place."], "notes_on_the_results": {"notes": ["Relaxed BaEr₂ZnO₅: space group Pnma, 36 atoms in the primitive cell, 13.83 Å³ per atom, 8.23 g/cm³", "Neighbours: Ba has 11 O at 2.72 to 3.30 Å and 1 Zn at 3.20 Å. Er1 and Er2 have 7 O at 2.28 to 2.38 Å and 1 Zn at 2.81 to 3.04 Å. Zn has 5 O (1 at 1.99, 2 at 2.04 and 2 at 2.14 Å) and 2 Er at 2.81 and 3.04 Å [ZnO₅ square pyramid]. O1 has 1 Zn at 1.99 Å, 2 Er at 2.31 and 2.38 Å and 3 Ba (1 at 2.72 and 2 at 2.85 Å). O2 and O3 have 1 Zn at 2.04 to 2.14 Å, 3 Er at 2.28 to 2.37 Å and 2 Ba at 2.88 to 3.30 Å. The shortest Er–Er distance is 3.34 Å, Ba–Er 3.50 Å and Ba–Ba 3.95 Å.", "Formation energy: −2.889 eV per atom, from bcc Ba (space group Im-3m), hcp Er (space group P6_3/mmc), hcp Zn (space group P6_3/mmc) and O₂ molecules.", "Magnetism: no moments survive from a start with parallel spins. Er's 4f moment is left out, since its 4f electrons are held in the core.", "Band gap (PBE): 3.09 eV, direct, at Γ."]}, "run_times": {"this_calculation": ["The learned potential PET-OMat, first guess at the structure, which DFT may not use (36 atoms): 7 s on 4 vCPUs (Intel Xeon).", "Our DFT code, PBE single point, 2 runs (36 atoms): 45 s (80 k-points) and 52 s (24 k-points, spin-polarised) on 4 vCPUs (AMD EPYC).", "Our DFT code, PBE relaxation (36 atoms, 24 k-points, 9 steps): 62 s on 16 vCPUs (AMD EPYC).", "Our DFT code, PBE single point with band energies (36 atoms, 24 k-points, bands at 58 k-points): 33 s on 16 vCPUs (AMD EPYC).", "Our DFT code, PBE single point with band energies, 3 runs (36 atoms, 24 k-points): from 41 s (bands at 6 k-points) to 62 s (bands at 15 k-points) on 4 vCPUs (Intel Xeon), summing to 2.7 min.", "Together these used 43 vCPU-minutes."]}}